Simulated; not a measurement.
{"series": "The intrinsic stacking fault on (1 1 1) in fcc Au(1−x)Ni(x)", "what_changes": "the composition", "about": "These values are gathered from the members' own records, and the series may have further members that aren't given here. A pair of members is compared in the methods that have both. The methods disagree on it if two put it in opposite orders, each by more than any stated margin, and it's otherwise too close to tell if one is within that margin. Signs are counted likewise. A percentage is null where the mean size is within the margin. Agreement between methods doesn't show that they're right.", "quantities": [{"quantity": "the fault's energy, in mJ/m²", "methods_and_checks": ["r²SCAN relaxed a member in the DFT code, with plane waves and PAW, and any other functional is a single point on that structure, scaled to its own volume but for HSE06 and TASK. The changes from the pure host missed their check against six measured alloys, of Cu, Ag, Ni and Ge. All fell, as measured, but five fell too far, and the median error was 91% (19 mJ/m²). In Cu that can take the energy below zero, where the measured ones stay positive. The one semiconductor was GeSi, whose measured change is within its own error. Real alloys needn't be random."], "members": [{"member": "x = 0", "r2SCAN": 30.5, "PBEsol": 33.0, "RPBE": 24.3}, {"member": "x = 0.083", "note": "Its 3 quasirandom cells span 0.1 mJ/m². For 19 of the structures r²SCAN's search found a state with moments on most atoms of an element, of up to 0.9 μB, and up to 1.3 meV an atom lower. The host isn't a magnet, so that was taken as the functional's error, and the state without spin is given.", "r2SCAN": 48.5, "PBEsol": 49.5, "RPBE": 38.9}], "agreement": {"margin": 3.0, "all methods": {"on_each_member's_sign": {"agree": 2, "disagree": 0}, "on_each_pair's_order": {"agree": 1, "disagree": 0}}, "PBEsol against r2SCAN": {"on_each_member's_sign": {"agree": 2, "disagree": 0}, "on_each_pair's_order": {"agree": 1, "disagree": 0}, "mean_difference": 1.75, "mean_absolute_difference_as_percent_of_the_mean_size": 4.4, "mean_absolute_difference_in_changes_between_members_as_percent_of_their_mean_size": 8.3}, "RPBE against r2SCAN": {"on_each_member's_sign": {"agree": 2, "disagree": 0}, "on_each_pair's_order": {"agree": 1, "disagree": 0}, "mean_difference": -7.9, "mean_absolute_difference_as_percent_of_the_mean_size": 20.0, "mean_absolute_difference_in_changes_between_members_as_percent_of_their_mean_size": 18.9}}}]}